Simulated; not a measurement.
{"formula": "CsRb2CdF5", "space_group": "Immm", "property": "orbital make-up of the electronic states", "method": {"name": "r²SCAN, with Löwdin's projections of the states", "program": "our DFT code", "known_error": "In our tests on 61 crystals, our DFT code and VASP agreed within 0.05 eV on a centre and 1 point on a share nine times in ten, but another choice of orbitals often changes a share by 10 to 60% of itself, and typically moves a centre by 0.1 eV, or by 0.3 for an early metal's d and 0.7 for a metal's p."}, "notes": ["Our DFT code projects the states on free atoms' orbitals, made orthogonal by Löwdin's method, and our own script averages over energy, so counts and shares are approximate.", "A shell's centre is the mean energy of the middle 80% of its filled states, over all its element's atoms, and its marks are the means around their 10% and 90% points. Its count includes its share of the bonds, so a formally empty shell has one too.", "What a shell has below the lowest energy that is counted, as in the 2s bands of N, O and F, is left out, so its count can be short.", "In our tests against measurement (in arXiv:1505.05245 and arXiv:2007.11150), r²SCAN put the d states of Zn and Cd 1.6 to 3.2 eV too high.", "The shares of the highest filled and the lowest empty state are means over any states that are degenerate with them. Those within 0.3 eV can differ, since a flatter band nearby can outweigh that state.", "The empty d shell of Cs isn't projected on, so the other atoms' shares take in part of that weight.", "These states are calculated without spin–orbit coupling, which would split Cs 5p and Rb 4p.", "The remaining notes are on the crystal's structure and ground state.", "The gap of a halide in r²SCAN is typically 25 to 35% too narrow, by our tests."], "caution": "Some of these results are doubtful; see the notes after them.", "values": {"filled_shells": {"Cs 5p": {"electrons_per_atom": 5.9, "centre_eV": -5.68, "lower_mark_eV": -5.8, "upper_mark_eV": -5.1}, "Rb 4p": {"electrons_per_atom": 6.0, "centre_eV": -7.93, "lower_mark_eV": -8.1, "upper_mark_eV": -7.7}, "Cd 4d": {"electrons_per_atom": 9.9, "centre_eV": -4.92, "lower_mark_eV": -5.5, "upper_mark_eV": -2.6}, "F 2p": {"electrons_per_atom": 5.8, "centre_eV": -1.33, "lower_mark_eV": -3.1, "upper_mark_eV": -0.6}}, "shares_within_0.3_eV_of_the_valence_band_top_percent": {"F 2p": 80, "Cd 4d": 18, "the rest": 2}, "shares_within_0.3_eV_of_the_conduction_band_bottom_percent": {"F 2p": 5, "the rest": 95}, "shares_of_the_highest_filled_state_percent": {"F 2p": 76, "Cd 4d": 23, "the rest": 1}, "shares_of_the_lowest_empty_state_percent": {"F 2p": 3, "the rest": 97}}, "structure": {"cell": {"a": 4.397, "b": 6.518, "c": 13.11}, "sites": [["Cs", "2a", 0, 0, 0], ["Rb", "4j", 0.5, 0, 0.2866], ["Cd", "2c", 0.5, 0.5, 0], ["F", "2d", 0.5, 0, 0.5], ["F", "8l", 0, 0.2343, 0.3752]], "relaxed_in": "r²SCAN", "starting_structure": "a calculated one from the Alexandria database"}, "ground_state": {"method": "r²SCAN", "program": "our DFT code", "energy_above_hull_meV_per_atom": 3, "magnetic_order": "none"}, "notes_on_the_results": {"notes": ["Energies are from the valence-band top, and states are counted down to −12 eV, or −17 for Cs 5p, Rb 4p and Cd 4d. A shell may have gaps between its marks, so its centre is a mean and needn't be a level. Weight in a distant band can pull a mark far out, and the centre too.", "The highest energy at which Cs 5p holds most of the states is −5.35 eV, with no empty range between that and the next filled states. The highest energy at which Rb 4p holds most of the states is −7.70 eV, and the next band begins 1.55 eV above that.", "The rest of the states lies in shells that aren't named, such as most elements' outer s, or in no orbital, as between the atoms. At the conduction-band bottom it is so large that the named shells are a poor description. Most metals' empty p shells aren't projected on, so their neighbours' counts and shares take in part of that weight."]}, "run_times": {"this_property": ["Our DFT code, r²SCAN single point with density of states (9 atoms, 6×6×6 k-mesh, 13×13×13 k-mesh for the density of states): 16 s on 16 vCPUs (AMD EPYC)."]}}